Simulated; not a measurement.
{"formula": "CeYTe3", "space_group": "Cmcm", "property": "altermagnetism and spin splitting", "method": {"name": "r²SCAN+rVV10", "program": "dft", "known_error": "Its classing of a given order agreed with a second analysis for all 137 antiferromagnets in our tests, so it is as sure as the calculated order and structure."}, "notes": ["These values belong to the calculated collinear order, which may well not be the real one, and another order would have others.", "The values leave out spin–orbit coupling.", "The remaining notes are on the crystal's structure and ground state.", "r²SCAN leaves the 4f electron of trivalent Ce at the Fermi level, which can make an insulator a metal. A partly filled 4f shell has several states in r²SCAN, and a calculation can end in one that is up to 0.1 eV per atom above the lowest.", "Beside the open 4f shell of trivalent Ce, Eu or Yb, the gap in r²SCAN+rVV10 usually opens at the 4f levels, and was 4 to 8 times too narrow in our tests on five oxides.", "With spin–orbit coupling a gap in r²SCAN+rVV10 is usually too narrow, so it needn't be nearer the real one than the gap without.", "r²SCAN+rVV10 can choose the wrong magnetic order, or give one to a crystal that really has none."], "caution": "The crystal's structure or ground state is in some doubt; see the notes after the results.", "structure": {"cell": {"a": 4.329, "b": 14.207, "c": 10.812}, "sites": [["Ce", "4c", 0, 0.2494, 0.25], ["Y", "4a", 0, 0, 0], ["Te", "4c", 0, 0.9112, 0.25], ["Te", "8f", 0, 0.3545, 0.5638]], "relaxed_in": "r²SCAN+rVV10", "starting_structure": "a calculated one from the Open Quantum Materials Database"}, "values": {"is_altermagnet": false, "largest_spin_moment_within_a_sphere_μB": 1.03}, "ground_state": {"method": "r²SCAN+rVV10", "program": "dft", "energy_above_hull_meV_per_atom": 12, "magnetic_order": "antiferromagnetic", "kind_of_order_is_decided_in_this_method": false}, "notes_on_the_results": {"notes": ["In the calculated order, spins are parallel out to 4.33 Å, and opposed in all of the Ce–Ce pairs at 5.82 Å and in none at 7.43 Å. The real crystal's pattern can be another.", "It isn't an altermagnet, since an inversion takes one spin's atoms to the other's, which makes the two spins' bands the same at every k-point. None of the orders that were searched is one.", "The remaining notes are on the crystal's structure and ground state.", "The magnetic order is undecided, since the lowest states are too close to rank with confidence.", "The gap depends on the order: in r²SCAN+rVV10 and on the same k-points, another state, with a net moment of 1.0 μB per formula unit, has a gap that is 0.07 eV narrower.", "A distortion to a lower symmetry shifts atoms by up to 0.02 Å, which is averaged out in the structure that is given."]}}